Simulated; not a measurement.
{"formula": "CoGa2O4", "space_group": "Imma", "property": "relaxed structure and ground state", "method": {"name": "optB86b-vdW", "program": "VASP 6.6.1", "in_general": "The crystal is relaxed with density functional theory in VASP, a plane-wave PAW code, using optB86b-vdW, a nonlocal van der Waals functional, with spin. DFT starts from a learned potential's guess (PET-MAD or PET-OMat) where that lies near the starting structure, and from the starting structure too where the guess goes far. A few collinear magnetic orders are tried wherever a moment survives, and the relaxation keeps the starting symmetry unless such an order lowers it. All this is at 0 K, for perfectly ordered crystals, without zero-point energy, spin–orbit coupling or a Hubbard U. VASP gives the energies, forces and stresses, and our own optimiser moves the atoms and the cell, with the stress corrected for the finite cutoff.", "caveats": ["This functional's exchange is a GGA's, which makes a magnetic insulator's gap far too narrow, or closes it. In our test rev-vdW-DF2 gave NiCl₂ 1.0 eV, where HSE06 gave 4.2.", "The ground state's runs didn't search the filling of the open d or f shell, so a state of lower energy, perhaps with a gap, may have been missed.", "The real crystal is a cubic spinel with somewhat over half its Co on octahedral sites, mixed with Ga, and the rest on tetrahedral ones. This is an ordered model with all of it on octahedral sites, in Imma, whose a and b axes lie at 45° to the cube's."]}, "notes": ["This functional's exchange is a GGA's, which makes a magnetic insulator's gap far too narrow, or closes it. In our test rev-vdW-DF2 gave NiCl₂ 1.0 eV, where HSE06 gave 4.2."], "values": {"volume_Å3_per_atom": 10.35, "density_g_per_cm3": 6.01, "formation_energy_eV_per_atom": -1.634, "band_gap_eV": 0.0, "magnetic_order": "antiferromagnetic", "net_spin_moment_μB_per_formula_unit": 0.0, "largest_atomic_spin_moment_μB": 2.45}, "structure": {"cell": {"a": 5.728, "b": 5.98, "c": 8.462}, "sites": [["Co", "4c", 0.25, 0.25, 0.25], ["Ga", "4a", 0, 0, 0], ["Ga", "4e", 0, 0.25, 0.6349], ["O", "8h", 0, 0.0055, 0.2352], ["O", "8i", 0.2364, 0.25, 1.001]], "relaxed_in": "optB86b-vdW", "starting_structure": "a calculated one from the Alexandria database", "before_relaxation": {"space_group": "Imma", "cell": {"a": 5.86, "b": 6.003, "c": 8.452}, "sites": [["Co", "4c", 0.25, 0.25, 0.25], ["Ga", "4a", 0, 0, 0], ["Ga", "4e", 0, 0.25, 0.6348], ["O", "8h", 0, 0.0065, 0.2361], ["O", "8i", 0.2352, 0.25, 0.9984]]}}, "notes_on_the_results": {"notes": ["Relaxed CoGa₂O₄: space group Imma, 14 atoms in the primitive cell, 10.35 Å³ per atom, 6.01 g/cm³", "Neighbours: Co has 6 O (4 at 2.05 and 2 at 2.11 Å) [CoO₆ octahedron, angles 85 to 95°]. Ga1 has 6 O (2 at 1.99 and 4 at 2.02 Å) [GaO₆ octahedron, angles 84 to 96°]. Ga2 has 4 O (2 at 1.88 and 2 at 1.90 Å) [GaO₄ tetrahedron]. O1 has 2 Ga at 1.88 and 1.99 Å and 2 Co at 2.05 Å. O2 has 3 Ga (1 at 1.90 and 2 at 2.02 Å) and 1 Co at 2.11 Å. The shortest Co–Co distance is 2.86 Å, Co–Ga 2.96 Å and Ga–Ga 2.99 Å.", "Formation energy: −1.634 eV per atom, from ferromagnetic hcp Co (space group P6_3/mmc), α-Ga (space group Cmce) and O₂ molecules.", "Magnetism: antiferromagnetic, with no net moment. Spins are parallel out to 2.86 Å, and opposed in half of the Co–Co pairs at 5.18 Å and in none at 5.73 Å. The spins form alternating (011) layers, 4.9 Å apart. The moments within atomic spheres, whose radii are about 0.4 of each atom's shortest bond and so grow with it, are Co ±2.45, O1 ±0.12, O2 ±0.04 μB.", "This is the lowest state found from nine collinear starts. On the structure relaxed from parallel spins, rougher runs with fewer k-points give the states these energies in meV per Co, by the share of Co–Co pairs that are opposed: this order (none at 2.87 Å, half at 5.18 Å and all at 5.98 Å), −13.8; none at 2.87 Å, all at 5.18 Å and none at 5.98 Å, −12.5; parallel, 0; half at 2.87 Å, half at 5.18 Å and all at 5.98 Å, +30; all at 2.87 Å, none at 5.18 Å and none at 5.98 Å, +35. With each relaxed and with the full k-points, this state lies 14.1 meV per Co below parallel spins. The list leaves out further states, from +36 up.", "Band gap (optB86b-vdW): none, or under 0.05 eV, as the valence and conduction bands touch or nearly do. The density of states at the Fermi level, averaged over about 0.1 eV, is 0.50 per eV per atom."]}, "run_times": {"this_calculation": ["The learned potential PET-OMat, first guess at the structure, which DFT may not use (14 atoms): 7 s on 4 vCPUs (AMD EPYC).", "VASP, optB86b-vdW single point, 7 runs (14 atoms): from 74 s (5×5×5 k-mesh, light settings) to 3.8 min (7×7×7 k-mesh, spin-polarised) on 16 vCPUs, summing to 16 min.", "VASP, optB86b-vdW single point, 10 runs (28 atoms, spin-polarised): from 3.8 min (64 k-points, light settings) to 25 min (192 k-points) on 32 vCPUs, summing to 96 min.", "The learned potential PET-OMat, finite-difference Hessian to precondition DFT's relaxation, 6 runs: from 11 s (14 atoms) to 16 s (28 atoms) on 4 vCPUs (AMD EPYC), summing to 80 s.", "VASP, optB86b-vdW relaxation, 3 runs (14 atoms): from 6.8 min (144 k-points, 5 steps) to 18 min (7×7×7 k-mesh, 3 steps) on 16 vCPUs (AMD EPYC), summing to 37 min.", "VASP, optB86b-vdW relaxation, 3 runs (28 atoms, spin-polarised): from 25 min (72 k-points, 5 steps) to 79 min (75 k-points, 5 steps) on 32 vCPUs (AMD EPYC), summing to 2.4 h.", "VASP, optB86b-vdW single point with band energies (28 atoms, 192 k-points, bands at 149 k-points, spin-polarised): 31 min on 32 vCPUs (AMD EPYC).", "Together these used 160 vCPU-hours."]}}